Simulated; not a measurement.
{"formula": "GeSiSe3", "space_group": "C2/m", "property": "point defect", "of": {"defect": "Ge on Si's site"}, "method": {"name": "HSE06 supercell at one k-point, with the atoms held where r²SCAN+rVV10 left them after a search in PBEsol, and corrected for its size", "program": "VASP 6.6.1, with our DFT code for the band gap and the permittivities, and pydefect 0.10.1 for the correction"}, "notes": ["Charges from +2 to −2 were calculated, in a supercell of 50 atoms whose images lie 10.9 Å apart. There, at one mean-value k-point, away from Γ, VASP relaxed 18 defect structures with PBEsol, and then, with r²SCAN+rVV10, the best at each charge that the defect held. A relaxation stops, often at its first step in the second functional, once it is predicted to gain under 4 meV more in the first or 8 meV in the second, and that gain is counted. One that runs out of steps may have up to 50 meV left. The size correction (after Kumagai and Oba) uses a static permittivity of 7.3 to 11.8 by axis.", "An electron that might trap itself beside it wasn't sought. Only the nearest neighbours are listed, so longer bonds may be left out."], "caution": "The crystal's structure or ground state is in some doubt; see the notes after the results.", "values": {"host_band_gap_eV": 1.54, "stable_charges": [0, -2], "transition_levels": [{"charges": "0/-2", "above_valence_band_eV": 1.18, "below_conduction_band_eV": 0.36}]}, "structure": {"cell": {"a": 11.943, "b": 3.627, "c": 11.646, "beta": 91.08}, "sites": [["Ge", "4i", 0.101, 0, 0.1245], ["Si", "4i", 0.3911, 0, 0.296], ["Se", "4i", 0.1478, 0, 0.5868], ["Se", "4i", 0.312, 0, 0.1205], ["Se", "4i", 0.4155, 0, 0.7193]], "relaxed_in": "r²SCAN+rVV10", "starting_structure": "a calculated one from the Alexandria database"}, "ground_state": {"method": "r²SCAN+rVV10", "program": "our DFT code", "energy_above_hull_meV_per_atom": 63, "magnetic_order": "none"}, "notes_on_the_results": {"notes": ["VASP then ran HSE06 on four of the defect's structures and on the perfect cell, with the atoms held. Those are the states that were stable in r²SCAN or might become so, and the hybrid hasn't tested any other charge. The valence-band top is the perfect cell's highest level, moved by r²SCAN's step from its k-point to the true top, and the gap of 1.5 eV is HSE06's by our DFT code.", "As the Fermi level rises through the gap, the defect's charge goes from 0 to −2. (0/−2) lies 1.18 eV above the valence-band top and 0.36 eV below the conduction-band bottom. It takes more than one electron at once (negative U), and there the charge −1 lies 0.33 eV higher. No positive state was found to be stable in the gap (though the crossing (+1/0) lies only 0.19 eV inside the valence band).", "Counting from the valence-band top, the study from r²SCAN+rVV10's energies, in the same gap, has (0/−2) at 1.11 eV.", "At a charge of 0, it has 4 Se at 2.33 to 2.41 Å, where Si had 4 Se at 2.24 to 2.32 Å. At a charge of −2, it has 4 Se at 2.60 to 2.83 Å, where Si had 4 Se at 2.24 to 2.32 Å, and lies 0.6 Å off the site, and one Ge atom has moved 1.2 Å off its site.", "The remaining notes are on the crystal's structure and ground state.", "At its size, the gap in r²SCAN+rVV10 is typically 20 to 40% too narrow, by our tests, and can be under half the real one."], "on_the_method": {"known_error": "This sort of defect wasn't checked systematically, but donors' levels deeper than 0.1 eV were 0.3 eV from measured ones on average, and anion vacancies' 0.5 eV."}}, "run_times": {"this_property": ["Our DFT code, r²SCAN single point, 2 runs (10 atoms): 9 s (48 k-points) and 18 s (160 k-points) on 4 vCPUs (Intel Xeon 6975P-C).", "Our DFT code, r²SCAN single point with band energies, 3 runs (10 atoms, 48 k-points): from 9 s (bands at 10 k-points) to 17 s (bands at 31 k-points) on 4 vCPUs (Intel Xeon), summing to 42 s.", "Our DFT code, HSE06 single point with band energies (10 atoms, 96 k-points, bands at 2 k-points): 35 min on 16 vCPUs (AMD EPYC).", "Our DFT code, r²SCAN single point with band energies (10 atoms, 96 k-points, bands at 4 k-points): 15 s on 4 vCPUs (AMD EPYC).", "Our DFT code, r²SCAN DFPT Γ-point phonons, permittivity and Born charges with their ground state (10 atoms, 96 k-points, 324-point k-mesh for the density and further k-points of its own for the field's response): 1.9 min on 16 vCPUs (AMD EPYC).", "pydefect, finite-size charge corrections, 27 runs: 2 to 4 s each on 4 vCPUs, summing to 69 s.", "Its runs, timed or not, include those on the perfect crystal, and the semilocal search for the defect's structures."]}}